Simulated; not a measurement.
{"formula": "CePt4P2", "space_group": "Pnma", "property": "orbital make-up of the electronic states", "method": {"name": "r²SCAN, with Löwdin's projections of the states", "program": "our DFT code", "known_error": "In our tests on 61 crystals, our DFT code and VASP agreed within 0.05 eV on a centre and 1 point on a share nine times in ten, but another choice of orbitals often changes a share by 10 to 60% of itself, and typically moves a centre by 0.1 eV, or by 0.3 for an early metal's d and 0.7 for a metal's p."}, "notes": ["Our DFT code projects the states on free atoms' orbitals, made orthogonal by Löwdin's method, and our own script averages over energy, so counts and shares are approximate.", "A shell's centre is the mean energy of the middle 80% of its filled states, over all its element's atoms, and its marks are the means around their 10% and 90% points. Its count includes its share of the bonds, so a formally empty shell has one too.", "Energies are from the Fermi level, and states are counted down to −12 eV, or −17 for Ce 5d and P 3p. A shell may have gaps between its marks, so its centre is a mean and needn't be a level. Weight in a distant band can pull a mark far out, and the centre too.", "Densities of states are of both spins, and are converged to about 5%, except beside narrow peaks and in dips. Those at the Fermi level are averaged over about 0.1 eV, so beside a steep edge they take in its tail.", "The rest of the states lies in shells that aren't named, such as most elements' outer s, or in no orbital, as between the atoms. Most metals' empty p shells aren't projected on, so their neighbours' counts and shares take in part of that weight.", "The d shell of Ce is wide enough to take in part of the neighbours' states, so its weight in the filled states and at the Fermi level can be too high.", "These states are calculated without spin–orbit coupling, which would split Ce 4f and Pt 5d.", "The remaining notes are on the crystal's structure and ground state.", "r²SCAN leaves the 4f electron of trivalent Ce at the Fermi level, which can make an insulator a metal. A partly filled 4f shell has several states in r²SCAN, and a calculation can end in one that is up to 0.1 eV per atom above the lowest.", "r²SCAN can give a metal moments that are too large, or that the real one lacks, and can choose the wrong order."], "caution": "The crystal's structure or ground state is in some doubt; see the notes after the results.", "structure": {"cell": {"a": 7.344, "b": 4.17, "c": 15.636}, "sites": [["Ce", "4c", 0.1532, 0.25, 0.1804], ["Pt", "4c", 0.015, 0.25, 0.6816], ["Pt", "4c", 0.0248, 0.25, 0.9416], ["Pt", "4c", 0.2455, 0.25, 0.374], ["Pt", "4c", 0.3719, 0.25, -0.0033], ["P", "4c", 0.1852, 0.25, 0.8072], ["P", "4c", 0.2071, 0.25, 0.5558]], "relaxed_in": "r²SCAN", "starting_structure": "a measured one from the Crystallography Open Database"}, "values": {"filled_shells": {"Ce 5d": {"electrons_per_atom": 2.2, "centre_eV": -3.69, "lower_mark_eV": -9.2, "upper_mark_eV": -0.8}, "Ce 4f": {"electrons_per_atom": 1.2, "centre_eV": -0.52, "lower_mark_eV": -3.0, "upper_mark_eV": -0.1}, "Pt 5d": {"electrons_per_atom": 8.8, "centre_eV": -3.93, "lower_mark_eV": -6.5, "upper_mark_eV": -1.8}, "P 3p": {"electrons_per_atom": 3.5, "centre_eV": -5.44, "lower_mark_eV": -7.8, "upper_mark_eV": -1.3}}, "states_at_the_fermi_level_per_eV_per_atom": 0.48, "mean_states_per_eV_per_atom_in_ranges_from_the_fermi_level": {"−1.5 to 0 eV": 0.48, "−0.3 to 0 eV": 0.7, "0 to 0.3 eV": 0.39, "0 to 1.5 eV": 0.97}, "shares_at_the_fermi_level_percent": {"Ce 4f": 33, "Pt 5d": 32, "P 3p": 15, "Ce 5d": 9, "the rest": 11}, "states_at_the_fermi_level_per_eV_per_atom_of_its_element": {"Ce 5d": 0.29, "Ce 4f": 1.1, "Pt 5d": 0.27, "P 3p": 0.25}}, "ground_state": {"method": "r²SCAN", "program": "our DFT code", "energy_above_hull_meV_per_atom": 15, "magnetic_order": "antiferromagnetic", "kind_of_order_is_decided_in_this_method": false}, "notes_on_the_results": {"notes": ["Within 1.5 eV of the Fermi level the density of states, per eV and atom and averaged over about 0.1 eV, is highest (3.32) at the upper end of that range. Within 1.5 eV of the Fermi level it is lowest (0.34) at +0.25 eV.", "The remaining notes are on the crystal's structure and ground state.", "The magnetic order is undecided, since the lowest states are too close to rank with confidence."]}, "run_times": {"this_property": ["Our DFT code, r²SCAN single point with density of states (28 atoms, 135 k-points, 720-point k-mesh for the density of states, spin-polarised): 18 min on 16 vCPUs (AMD EPYC)."]}}